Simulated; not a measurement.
{"material": "amorphous Ge₃₅Te₄₄Se₂₁", "nominal_atomic_percent": {"Ge": 35.0, "Se": 21.0, "Te": 44.0}, "how_its_cells_were_made": "A learned potential (a NEP) cooled 6 melts of about 100 atoms (starting temperature 1200 K) at 0.7 K/ps, under 0.3 GPa, and another, PET-MAD, annealed them. VASP, in r²SCAN+rVV10 without spin, then relaxed each glass's atoms and volume at 0 K. The melts were cooled under a load, which was chosen to bring six trial glasses near their measured densities. So fast a quench leaves more disorder than a real glass has, and the composition may really crystallise or unmix.", "cell": "Number 4 of 6. One cell's values scatter about the glass's.", "atoms_in_the_cell": {"Ge": 35, "Se": 21, "Te": 44}, "structure": {"method": "A learned potential's quench, last relaxed in r²SCAN+rVV10 by our DFT code.", "cubic_cell_side_angstrom": 14.844, "positions_angstrom": {"Ge": [[12.24, 12.7, 3.72], [14.68, 8.53, 3.16], [0.66, 12.33, 7.53], [3.74, 9.91, 3.56], [4.56, 5.31, 5.22], [11.68, 13.88, 12.74], [4.96, 9.46, 11.81], [3.28, 2.46, 14.01], [9.34, 5.81, 11.0], [0.2, 1.7, 13.85], [1.07, 8.08, 14.1], [9.68, 12.45, 0.89], [0.03, 14.01, 5.83], [7.59, 8.33, 9.6], [7.64, 1.12, 1.28], [5.56, 4.21, 1.75], [4.69, 1.41, 8.23], [12.1, 5.64, 3.35], [6.02, 0.38, 11.02], [14.75, 9.46, 9.6], [13.1, 4.04, 8.35], [12.1, 3.65, 5.74], [10.18, 1.71, 11.01], [13.14, 0.04, 9.31], [6.85, 4.08, 13.03], [12.8, 7.11, 11.91], [2.33, 6.69, 10.98], [8.9, 7.55, 5.09], [13.23, 0.67, 6.94], [6.4, 12.48, 13.43], [6.52, 1.51, 4.71], [9.89, 10.53, 2.4], [3.54, 13.4, 5.6], [9.88, 10.92, 6.03], [2.69, 6.58, 2.61]], "Se": [[7.52, 13.47, 11.58], [5.59, 9.57, 9.48], [14.56, 13.23, 3.62], [2.08, 0.43, 5.78], [1.76, 2.54, 12.18], [10.07, 5.67, 8.78], [7.19, 6.73, 11.36], [3.88, 4.62, 0.03], [8.5, 11.38, 4.12], [2.08, 8.37, 4.43], [11.11, 1.39, 6.26], [12.24, 10.54, 2.75], [4.02, 14.64, 10.04], [2.2, 8.85, 9.63], [9.38, 3.86, 12.35], [1.9, 1.26, 0.69], [4.19, 7.39, 12.57], [14.58, 2.61, 6.95], [14.09, 10.45, 7.53], [10.51, 7.34, 12.42], [11.53, 12.72, 5.97]], "Te": [[4.22, 5.37, 9.44], [10.54, 11.64, 13.46], [3.11, 11.51, 7.31], [6.34, 3.65, 6.19], [2.31, 4.48, 4.33], [7.01, 9.97, 13.32], [4.72, 7.31, 7.03], [5.8, 6.47, 3.2], [7.12, 13.11, 1.06], [7.1, 2.03, 9.4], [14.21, 14.06, 13.54], [11.18, 8.65, 5.98], [7.72, 6.52, 7.66], [7.91, 4.22, 0.65], [0.53, 13.59, 9.85], [2.99, 11.13, 11.77], [14.17, 11.18, 11.51], [8.36, 11.69, 8.04], [4.01, 9.41, 1.02], [14.54, 5.26, 12.51], [10.29, 0.98, 13.63], [5.08, 1.6, 2.48], [11.1, 13.54, 10.18], [5.86, 14.35, 6.38], [0.17, 6.48, 1.34], [13.69, 6.71, 5.1], [9.16, 8.14, 1.68], [3.49, 12.48, 3.2], [9.61, 9.98, 9.76], [0.39, 5.66, 8.53], [11.18, 14.34, 1.91], [8.78, 0.8, 3.74], [12.94, 3.19, 3.16], [5.71, 1.43, 13.5], [13.45, 9.15, 13.43], [11.78, 7.12, 1.22], [9.78, 5.06, 4.45], [12.88, 7.67, 9.36], [13.03, 2.22, 10.7], [1.43, 10.33, 0.76], [2.41, 3.63, 8.29], [5.81, 9.18, 4.96], [3.89, 12.99, 13.67], [13.29, 3.57, 14.41]]}}, "density": {"method": "The volume that VASP's r²SCAN+rVV10 gave after the learned potential's quench.", "known_error": "It was about 4% under the measured density in 32 chalcogenide glasses and films.", "g_per_cm3": 4.98}, "thermal_conductivity": {"method": "Calculated by the harmonic theory of Allen and Feldman, in r²SCAN+rVV10 without spin, by our plane-wave PAW DFT code. That relaxed the cell's atoms again at its volume, to 0.003 eV/Å, and found its force constants by perturbation theory, at 300 eV and Γ. They were interpolated to 4×4×4 wavevectors, with the long-ranged forces of the Born charges. A mode's diffusivity sums its couplings to the others by the heat flux, and we gave that sum's delta function a Gaussian's standard deviation of 0.32 meV, which is four spacings of the lower half of the modes. The modes have Bose–Einstein statistics, and the structure is frozen at every temperature. Anharmonicity, the long free paths of sound waves, any electrons' heat and a film's interfaces are left out.", "known_error": "It usually reads low, and it failed its check on changes. For about 35 chalcogenide glasses and films at room temperature, it gave a median of about 0.75 of the measured value, and 0.6 to 1.15 for eight in ten. Most bulk selenides read about 0.7, as did Ge₂Sb₂Te₅, the best-measured film, while one laboratory's films and two Te-rich glasses mostly read high. It followed the changes among bulk Ge–Ga–Se glasses, but among like tellurides it did worse than assuming none. Other temperatures are unchecked, and many such glasses soften or crystallise below 600 K.", "at_300_k_w_per_m_k": 0.138, "along_x_y_and_z_at_300_k_w_per_m_k": [0.135, 0.142, 0.138], "by_temperature_w_per_m_k": {"100 K": 0.129, "150 K": 0.135, "200 K": 0.137, "250 K": 0.138, "300 K": 0.138, "400 K": 0.139, "500 K": 0.139, "600 K": 0.14}}, "dielectric_response": {"method": "Perturbation theory in r²SCAN+rVV10 by our DFT code, on one shifted k-point, with the ions' part from the harmonic modes at Γ. One soft mode can dominate that part in a cell.", "known_error": "These weren't checked against measurements, and defect levels in a quenched cell's gap can inflate them. In 99 chalcogenide cells the electronic constant was a median 6% above that of a method in VASP, and the static one 9%. In this cell, the program warned that the k-points may be too few for this response.", "electronic_dielectric_constant": 12.5, "static_dielectric_constant": 30.1, "mean_born_charges_e": {"Ge": 2.19, "Se": -1.77, "Te": -0.9}}, "run_times": ["r²SCAN+rVV10 relaxation, perturbation theory with a field and Allen–Feldman sums in our DFT code (100 atoms): 2,488 s on 16 vCPUs (AMD EPYC)."]}